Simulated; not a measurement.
{"formula": "AlAs", "space_group": "P6_3mc", "property": "point defect", "of": {"defect": "Si on Al's site"}, "method": {"name": "HSE06 supercell at one k-point, with the atoms held where r²SCAN left them after a search in PBEsol, and corrected for its size", "program": "VASP 6.6.1, with our DFT code for the band gap and the permittivities, and pydefect 0.10.1 for the correction"}, "notes": ["Charges from +1 to −3 were calculated, in a supercell of 48 atoms whose images lie 10.4 Å apart. There, at one mean-value k-point, away from Γ, VASP relaxed 21 defect structures with PBEsol, and then, with r²SCAN, the best at each charge that the defect held. A relaxation stops, often at its first step in the second functional, once it is predicted to gain under 4 meV more in the first or 8 meV in the second, and that gain is counted. One that runs out of steps may have up to 50 meV left. The size correction (after Kumagai and Oba) uses a static permittivity of 10.0 to 10.7 by axis.", "Only the nearest neighbours are listed, so longer bonds may be left out.", "The remaining notes are on the crystal's structure and ground state.", "The gap in r²SCAN is typically 20 to 30% too narrow, by our tests."], "structure": {"cell": {"a": 4.007, "c": 6.586}, "sites": [["Al", "2b", "1/3", "2/3", 0], ["As", "2b", "1/3", "2/3", 0.3744]], "relaxed_in": "r²SCAN", "starting_structure": "a calculated one from the Alexandria database"}, "values": {"host_band_gap_eV": 2.39, "stable_charges": [1, -1], "further_charges_may_be_stable": true, "transition_levels": [{"charges": "+1/-1", "above_valence_band_eV": 2.08, "below_conduction_band_eV": 0.32}]}, "ground_state": {"method": "r²SCAN", "program": "our DFT code", "energy_above_hull_meV_per_atom": 6, "magnetic_order": "none"}, "notes_on_the_results": {"notes": ["VASP then ran HSE06 on three of the defect's structures and on the perfect cell, with the atoms held. Those are the states that were stable in r²SCAN or might become so, and the hybrid hasn't tested any other charge. The valence-band top is the perfect cell's highest level, moved by r²SCAN's step from its k-point to the true top, and the gap of 2.4 eV is HSE06's by our DFT code.", "As the Fermi level rises through the gap, the defect's charge goes from +1 to −1. (+1/−1) lies 2.08 eV above the valence-band top and 0.32 eV below the conduction-band bottom. It takes more than one electron at once, but there the charge 0 lies 0.02 eV higher, so near that a negative U isn't shown.", "Counting from the valence-band top, the study from r²SCAN's energies, in the same gap, has (+1/0) at 2.04 eV; (0/−1) at 2.07 eV.", "At a charge of +1, it has 4 As at 2.40 Å, where Al had 4 As at 2.46 Å. At a charge of −1, it has 3 As at 2.42 Å and 2 Al at 2.86 to 2.93 Å, where Al had 4 As at 2.46 Å (of which 1 As is now 3.78 Å away), and lies 1.5 Å off the site.", "The remaining notes are on the crystal's structure and ground state.", "The crystal lies 6 meV per atom above another structure of this formula, a measured one (COD 1540257) in space group F-43m."], "on_the_method": {"known_error": "Twenty donors' levels were 0.13 eV from measured ones on average, but the eight deeper than 0.1 eV were 0.3 off and the worst 1.2."}}, "run_times": {"this_property": ["Our DFT code, r²SCAN single point (4 atoms, 144 k-points): 5 s on 4 vCPUs (Intel Xeon).", "Our DFT code, HSE06 single point with band energies (4 atoms, 144 k-points, bands at 1 k-point): 11 s on 16 vCPUs (Intel Xeon).", "Our DFT code, r²SCAN single point with band energies (4 atoms, 245 k-points, bands at 4 k-points): 6 s on 4 vCPUs (Intel Xeon).", "Our DFT code, r²SCAN DFPT Γ-point phonons, permittivity and Born charges with their ground state (4 atoms, 196 k-points, 600-point k-mesh for the density and further k-points of its own for the field's response): 38 s on 4 vCPUs (AMD EPYC).", "pydefect, finite-size charge corrections, 24 runs: 2 to 5 s each on 4 vCPUs, summing to 76 s.", "Its runs, timed or not, include those on the perfect crystal, and the semilocal search for the defect's structures."]}}